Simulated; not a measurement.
{"material": "a (100) superlattice of anatase TiO₂ and GeO₂, with 2 and 1 planes of cations in turn, stress-free", "wanted": "its energy against competing phases", "series": ["a (100) superlattice of anatase TiO₂ and GeO₂, stress-free: the number of planes of each changes", "a (100) superlattice of anatase TiO₂ and another oxide, with 2 and 1 planes of cations in turn, stress-free: that oxide changes", "a (hkl) superlattice of anatase TiO₂ and GeO₂, with 2 and 1 planes of cations in turn, stress-free: the layers' plane changes"], "method": "Plane-wave PAW DFT in VASP 6.6.1 (a patched build, r10), at 0 K and without spin, in a neutral periodic cell, Ti₈Ge₄O₂₄. It has a cutoff of 600 eV, mostly the GW potentials, a correction for Pulay stress, and 8 k-points, moved a quarter of a step off Γ. The learned potential PET-MAD searched for distortions from 34 shaken starts, and PBEsol relaxed its lowest minimum. Each functional relaxed the atoms and the lattice itself, and went on downhill wherever a vibration at Γ was unstable, alone or with a strain, whose stiffness was taken from the learned potential. So only distortions with this cell's period were tried. Each other phase has its own search and relaxations, in a cell and on a k-mesh of its own. HSE06's energies are for the r²SCAN+rVV10 structures, as PBEsol's on a fine k-mesh plus the hybrid's change from it on a coarse one.", "definitions": "A formula unit is that of the undoped host, TiO₂, with its share of any added or missing atoms. Energies have no zero-point or thermal part, and no surfaces. A cell's framework is the bonds of the cations on Ti's sites, up to 1.3 times each one's mean length. The cell counts as its phase while it keeps most of the ideal framework's bonds, gains few others, and keeps roughly its shape, so it may be tilted, distorted, or rebuilt around a dopant. Coordinations are Hoppe's effective ones. Other compounds of these elements, which weren't tried, may lie lower.", "known_errors": ["Against measurements, where the first method is judged by marks that were set beforehand.", "The enthalpy from undoped rutile to anatase, brookite and α-PbO₂-type TiO₂, in r²SCAN+rVV10, PBEsol, the LDA and HSE06: 3 changes are off by 169%, 287%, 240% and 305% of their mean size (mark 50%); the sign is right in 0, 0, 0 and 0 of 3 (mark 100%). That misses.", "No superlattice has a check against measurements.", "No energy of splitting has a check against measurements.", "In four cases, finer k-meshes moved these energies by up to 1.5 meV per formula unit (6% of that difference), and HSE06's by up to 4 meV (1% of that one).", "The learned potential slightly favours polar forms. Of the first 135 cells that were searched again from another seed, two ended lower, by 1 and 4 meV per formula unit. "], "a_formula_unit_could_split_into": {"anatase TiO₂": 0.667, "rutile GeO₂": 0.333}, "its energy over the compounds into which it could split, in meV per formula unit": {"r²SCAN+rVV10": 130.0, "PBEsol": 93.6, "LDA": 114.2, "HSE06": 101.0, "methods_agree_on_the_sign": "yes"}, "each_phase_in_r²SCAN+rVV10": {"anatase": {"space_group": "Imma", "a_b_c_A": [3.728, 3.77, 9.419], "volume_per_formula_unit_A3": 33.09, "mean_bond_A_and_coordination": {"Ti": [1.937, 5.9], "Ge": [1.9, 6.0]}, "framework's_bonds": {"ideal": 72, "lost": 0, "new": 0}, "largest_shift_from_an_ideal_site_A": 0.13, "HSE06_gap_eV": 4.07}, "anatase TiO₂": {"space_group": "I4_1/amd", "a_b_c_A": [3.775, 3.775, 9.528], "volume_per_formula_unit_A3": 33.94, "mean_bond_A_and_coordination": {"Ti": [1.945, 6.0]}, "framework's_bonds": {"ideal": 48, "lost": 0, "new": 0}, "largest_shift_from_an_ideal_site_A": 0.0, "HSE06_gap_eV": 3.69}, "rutile GeO₂": {"space_group": "P4_2/mnm", "a_b_c_A": [4.404, 4.404, 2.875], "volume_per_formula_unit_A3": 27.87, "mean_bond_A_and_coordination": {"Ge": [1.887, 6.0]}, "framework's_bonds": {"ideal": 48, "lost": 0, "new": 0}, "largest_shift_from_an_ideal_site_A": 0.0, "HSE06_gap_eV": 3.77}}, "run_times": ["a search with the learned potential PET-MAD, 3 runs (24 to 36 atoms): 45 to 81 s each on 16 vCPUs (AMD EPYC).", "PBEsol relaxation in VASP, 2 runs (36 atoms): 207 to 304 s each on 32 vCPUs (AMD EPYC, Intel Xeon).", "PBEsol forces on displaced atoms in VASP, 2 runs (36 atoms): 968 to 1,169 s each on 32 vCPUs (AMD EPYC, Intel Xeon).", "r²SCAN+rVV10 relaxation in VASP, 2 runs (36 atoms): 573 to 1,214 s each on 32 vCPUs (AMD EPYC).", "PBEsol permittivity and Born charges by perturbation theory in VASP, 2 runs (36 atoms): 1,412 to 1,464 s each on 32 vCPUs (AMD EPYC, Intel Xeon).", "r²SCAN+rVV10 forces on displaced atoms in VASP, 2 runs (36 atoms): 1,035 to 1,188 s each on 32 vCPUs (AMD EPYC, Intel Xeon).", "r²SCAN+rVV10 forces on a crystal that slides across the grid in VASP, 4 runs (24 to 36 atoms): 154 to 677 s each on 16 vCPUs (Intel Xeon).", "r²SCAN+rVV10 relaxation under constant forces in VASP (36 atoms): 697 s on 32 vCPUs (AMD EPYC).", "r²SCAN+rVV10 levels on a fine mesh in VASP (36 atoms): 519 s on 32 vCPUs (Intel Xeon).", "PBEsol relaxation under constant forces in VASP (36 atoms): 212 s on 32 vCPUs (Intel Xeon).", "PBEsol levels on a fine mesh in VASP, 2 runs (36 atoms): 241 to 261 s each on 32 vCPUs (Intel Xeon).", "LDA relaxation in VASP (36 atoms): 315 s on 32 vCPUs (AMD EPYC).", "LDA forces on displaced atoms in VASP, 2 runs (36 atoms): 184 to 708 s each on 32 vCPUs (AMD EPYC, Intel Xeon).", "LDA permittivity and Born charges by perturbation theory in VASP (36 atoms): 1,386 s on 32 vCPUs (AMD EPYC).", "LDA relaxation under constant forces in VASP (36 atoms): 150 s on 32 vCPUs (Intel Xeon).", "LDA levels on a fine mesh in VASP (36 atoms): 416 s on 32 vCPUs (AMD EPYC).", "HSE06 single point in VASP, 3 runs (24 to 36 atoms): 485 to 742 s each on 32 vCPUs (AMD EPYC, Intel Xeon).", "dielectric-dependent hybrid single point in VASP (36 atoms): 782 s on 32 vCPUs (AMD EPYC).", "PBEsol relaxation in VASP, 4 runs (24 atoms): 164 to 215 s each on 16 vCPUs (AMD EPYC, Intel Xeon).", "PBEsol forces on displaced atoms in VASP, 2 runs (24 atoms): 558 to 584 s each on 16 vCPUs (AMD EPYC).", "r²SCAN+rVV10 relaxation in VASP, 4 runs (24 atoms): 640 to 1,412 s each on 16 vCPUs (AMD EPYC, Intel Xeon).", "PBEsol permittivity and Born charges by perturbation theory in VASP, 2 runs (24 atoms): 895 to 937 s each on 16 vCPUs (AMD EPYC).", "r²SCAN+rVV10 forces on displaced atoms in VASP, 3 runs (24 atoms): 676 to 924 s each on 16 vCPUs (AMD EPYC).", "LDA relaxation in VASP, 2 runs (24 atoms): 190 to 311 s each on 16 vCPUs (AMD EPYC, Intel Xeon).", "LDA forces on displaced atoms in VASP, 2 runs (24 atoms): 302 to 407 s each on 16 vCPUs (AMD EPYC).", "PBEsol levels on a fine mesh in VASP, 2 runs (24 atoms): 126 to 258 s each on 16 vCPUs (AMD EPYC, Intel Xeon)."]}